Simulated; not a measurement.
{"formula": "Th2ScNi2", "space_group": "P4/mbm", "property": "plasma frequency and Fermi velocity", "method": {"name": "r²SCAN", "program": "The DFT code and BoltzTraP2 26.3.1", "known_error": "In our tests on 28 metals, its plasma frequencies missed the measured ones by 13% in the median and were mostly too high, most of all in the magnets Fe and FeSn, at 1.7 and 2.6 times the measured."}, "notes": ["BoltzTraP2 interpolated the bands from 252 irreducible k-points. The sums over the Fermi surface are at 300 K, without spin–orbit coupling. The plasma frequency is Drude's, unscreened. All electrons are taken to have one mean free path λ, which isn't calculated. Correlations that make electrons heavier are left out."], "values": {"plasma_frequency_eV": 3.45, "rms_fermi_velocity_1e5_m_per_s": 3.44, "resistivity_times_mean_free_path_1e-16_ohm_m2": 15.4, "lowest_plasma_frequency_eV": 2.99, "highest_plasma_frequency_eV": 4.21, "resistivity_times_mean_free_path_along_best_axis_1e-16_ohm_m2": 11.0, "resistivity_times_mean_free_path_along_worst_axis_1e-16_ohm_m2": 19.2}, "structure": {"cell": {"a": 7.602, "c": 3.716}, "sites": [["Th", "4g", 0.1739, 0.6739, 0], ["Sc", "2b", 0, 0, 0.5], ["Ni", "4h", 0.3748, 0.8748, 0.5]], "relaxed_in": "r²SCAN", "starting_structure": "a calculated one from the Open Quantum Materials Database"}, "ground_state": {"method": "r²SCAN", "program": "dft", "energy_above_hull_meV_per_atom": 0, "magnetic_order": "none"}, "notes_on_the_results": {"notes": ["The plasma frequency is 2.99 eV in the ab plane and 4.21 along c, with a root mean square of 3.45. On their own k-mesh, these sums have 0.83 states per eV and atom at the Fermi level.", "The resistivity times λ is 19.2 × 10⁻¹⁶ Ω m² in the ab plane and 11.0 along c, with a harmonic mean of 15.4."]}, "run_times": {"this_property": ["r²SCAN single point with band energies (10 atoms, 275 k-points, bands at 48 k-points): 21 s on 4 vCPUs (Intel Xeon).", "r²SCAN single point with band energies, 4 runs (10 atoms, 275 k-points): from 6 s (bands at 110 k-points) to 22 s (bands at 320 k-points) on 16 vCPUs, summing to 52 s.", "BoltzTraP2, band interpolation and Boltzmann transport, 3 runs (10 atoms, 10 bands): from 2 s (48 irreducible k-points) to 3 s (252 irreducible k-points) on 4 vCPUs (AMD EPYC), summing to 8 s.", "Together these used 16 vCPU-minutes."]}}